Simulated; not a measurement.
{"formula": "AgIn12Sn6", "space_group": "R-3", "property": "electric field gradients and quadrupole couplings", "method": {"name": "r²SCAN", "program": "dft", "known_error": "In our tests on 74 crystals, 83 quadrupole couplings of various elements lay typically 10% from the measured ones, and within 25% four times in five, though small ones can be far off."}, "notes": ["The gradients are for atoms at rest. Vzz is the tensor's principal value of largest size. A coupling is the size of eQVzz/h, for the isotope's tabulated quadrupole moment Q (Stone, IAEA, INDC(NDS)-0833, 2021). A site's number counts its element's sites in the structure's order.", "Spin–orbit coupling is left out, which can move the gradients at and beside In and Sn. In our tests it moved some heavy elements' by next to nothing, and Bi's in Bi₂Se₃ by over half.", "The remaining notes are on the crystal's structure and ground state.", "r²SCAN puts grey tin, the reference for Sn, about 0.1 eV per atom too far below white tin, the metal (against the real difference in Mehl et al., arXiv:2010.07168). So a metal's formation energy can be about 0.1 eV too high for each Sn atom, as our fit to measured intermetallics also finds, with a wide scatter. That changes its energy above the hull only where elemental Sn is a competing phase."], "caution": "Some of these results are doubtful; see the notes after them.", "structure": {"cell": {"a": 14.368, "c": 8.422}, "sites": [["Ag", "3a", 0, 0, 0], ["In", "18f", 0.0247, 0.27, 0.3679], ["In", "18f", 0.074, 0.5697, 0.6541], ["Sn", "18f", 0.005, 0.1329, 0.6976]], "relaxed_in": "r²SCAN", "starting_structure": "a calculated one from the Alexandria database"}, "values": {"sites": {"Ag": {"Vzz_1e21_V_per_m2": -1.72, "asymmetry": 0.0}, "In1": {"Vzz_1e21_V_per_m2": -4.0, "asymmetry": 0.57, "Vzz_axis": "along its bonds to In and Sn", "isotope": "115In", "quadrupole_coupling_size_MHz": 74.7, "highest_NQR_line_MHz": 12.1}, "In2": {"Vzz_1e21_V_per_m2": -2.7, "asymmetry": 0.73, "Vzz_axis": "at 30° to its shortest bond (to Sn)", "isotope": "115In", "quadrupole_coupling_size_MHz": 50.5, "highest_NQR_line_MHz": 8.03}, "Sn": {"Vzz_1e21_V_per_m2": 2.73, "asymmetry": 0.45}}}, "ground_state": {"method": "r²SCAN", "program": "dft", "energy_above_hull_meV_per_atom": 100, "magnetic_order": "none"}, "notes_on_the_results": {"notes": ["At In2, a coarser mesh of k-points changes the gradient by 9%.", "By Löwdin's projections, In1's p orbital along the axis of Vzz holds 0.58 electrons, and the two across it 0.53 each on average; In2's p orbital along the axis of Vzz holds 0.59 electrons, and the two across it 0.58 each on average. These counts move charge from anions to cations, so they compare only between sites with like neighbours, and to about 0.03 electron. In our tests an imbalance of under 0.2 electron followed the gradient poorly.", "At Ag and Sn, a coarser mesh of k-points may change the gradient by up to a quarter, or by 0.04 × 10²¹ V/m² where it is small."]}, "run_times": {"this_property": ["r²SCAN single point with electric field gradients, 2 runs (19 atoms): 17 s (6×6×6 k-mesh) and 24 s (392 k-points) on 16 vCPUs (AMD EPYC).", "r²SCAN single point (19 atoms, 6×6×6 k-mesh): 19 s on 16 vCPUs (AMD EPYC).", "Together these used 16 vCPU-minutes."]}}